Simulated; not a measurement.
{"title": "Diffusion of Bi through TiN, by N vacancies", "series": ["Bi in conducting nitrides, on a non-metal's site", "Guests in TiN, on the N site"], "method": "Plane-wave PAW DFT in our DFT code, in a neutral periodic cell of the ideal crystal, of fixed size, at 0 K, with no zero-point energy or spin–orbit coupling. The learned potential PET-OMat-S 1.0 proposed starting structures, and gives none of the values. r²SCAN relaxed them with quicker settings: a 2×2×2 k-mesh, a smearing of 0.2 eV, coarser grids, larger cores for a host's late metals, and plane waves that fade out around 390 eV. r²SCAN's energies are single points at those structures, on a 6×6×6 mesh (interpolated from a coarser one) with that cutoff at 510 eV and a search for lower electronic and magnetic states, and are extrapolated from a smearing of 0.1 eV to none. PBEsol, RPBE and optB86b-vdW gave single points on the coarse mesh, with spin only where r²SCAN has moments and with those structures stretched to each one's own lattice, and take r²SCAN's correction for the mesh.", "search": "The potential found 4 forms and tried 28 paths between them. r²SCAN then made 5 relaxations, screened the saddles that could matter by single points, and made 2 climbing-image elastic bands, from bent starts. No saddle's vibrations were calculated. The search allows one vacancy, within 5.4 Å of the guest, and at most one host atom on a wrong site, so it leaves out clusters of vacancies. This is diffusion through the perfect lattice, while in a real film grain boundaries are often much faster.", "definitions": "The migration barrier is the highest saddle of the lowest path found on which the guest can travel without end, over the defect's lowest form. The pair has to travel as a whole, so the vacancy must also get round the guest, or leave it and come back. A binding energy is positive where the two attract. The activation energies are the highest saddle over the lone guest on its site, with and without the cost of making the vacancy, and hold at low temperature while few guests are paired. But where a vacancy costs less than the binding energy, most guests on these sites are paired in equilibrium, so the one with equilibrium vacancies counts from the pair, and equals the migration barrier. Clusters aren't allowed for. A guest that prefers another sort of site has to pay that difference too. A removed host atom goes to a reservoir at either of two limits. Each is where the host meets that pure element (hexagonal close-packed Ti; N₂ gas) or, if that comes first, where the other element's vacancies cost nothing. Each method has its own limits, which are named as in r²SCAN. These are outer bounds, which ignore antisites, the host's other compounds and any that the guest would form. A relaxation volume is by how much the defect would swell a free crystal, and directions are on the conventional cell's three axes.", "known_errors": "Against measurements, the main method's activation energies with equilibrium vacancies, taken at a pure element's chemical potential or midway between the two and not at these records' narrower limits, were 51% off on average (2.25 eV, and at worst 101% too high, for Mo in MoSi₂) for 10 cases in TiC, ZrC, NbC, NiAl, MoSi₂, TiSi₂, CoSi₂ and TiN, and 9 were too high. That misses our mark for the values. The other functionals erred alike. The cell's size and the search's limits explain a part. The rest, which wasn't tested, is probably that real samples are off stoichiometry, and diffuse by clusters of defects or along boundaries. So diffusion in a real film may be many decades faster. The barrier wasn't checked apart from the other terms. In tests, a final mesh 1.6 times as dense moved 9 barriers by 0.01 eV on average (0.4% of their size, and 0.03 eV at most), and 21 vacancies' formation energies by 0.03 eV on average (1.4% of their size, and 0.13 eV at most). Cells of twice the size moved 14 barriers by 0.09 eV on average (3.0% of their size, and 0.39 eV at most), and 12 vacancies' formation energies by 0.07 eV on average (2.3% of their size, and 0.29 eV at most). VASP in our DFT code's place moved 7 barriers by 0.01 eV on average (0.3% of their size, and 0.02 eV at most), and 4 vacancies' formation energies by 0.01 eV on average (0.3% of their size, and 0.02 eV at most). The search can miss a lower path or form. Of 53 routes that a test searched again, twice as hard and with other potentials, 4 ended with a saddle or a resting form over 0.1 eV lower, and 2 with one that much higher, by up to 23% of the barrier. Binding energies are less sure in proportion. The denser mesh moved 7 of them by 0.03 eV on average (9% of their size, and 0.06 eV at most), and the larger cells moved 10 by 0.04 eV (10%, and 0.14 eV at most).", "host": {"name": "TiN", "structure": "rock salt", "space_group": "Fm-3m (225)", "r²SCAN lattice constants, Å": [4.232, 4.232, 4.232], "r²SCAN bulk modulus, GPa": 296, "supercell": "128 sites, at least 11.97 Å from their images", "formation energy, eV per atom": {"r²SCAN": -1.95, "PBEsol": -1.93, "RPBE": -1.52, "optB86b-vdW": -1.94}, "r²SCAN mean Bader charges, e": {"Ti": 1.83, "N": -1.83}, "r²SCAN chemical potentials, in eV from the pure elements'": {"Ti-rich (where N vacancies cost nothing)": {"Ti": -0.89, "N": -3.01}, "N-rich (where Ti vacancies cost nothing)": {"Ti": -3.11, "N": -0.8}}}, "values": {"migration barrier, eV": {"r²SCAN": 3.02, "PBEsol": 2.95, "RPBE": 2.61, "optB86b-vdW": 2.92}, "vacancy's formation energy, eV": {"against pure N": {"r²SCAN": 3.01, "PBEsol": 2.77, "RPBE": 2.05, "optB86b-vdW": 2.93}, "Ti-rich (where N vacancies cost nothing)": {"r²SCAN": 0.0, "PBEsol": 0.0, "RPBE": 0.0, "optB86b-vdW": 0.0}, "N-rich (where Ti vacancies cost nothing)": {"r²SCAN": 2.22, "PBEsol": 2.54, "RPBE": 1.76, "optB86b-vdW": 2.52}}, "activation energy with equilibrium vacancies, eV": {"Ti-rich (where N vacancies cost nothing)": {"r²SCAN": 3.02, "PBEsol": 2.95, "RPBE": 2.61, "optB86b-vdW": 2.92}, "N-rich (where Ti vacancies cost nothing)": {"r²SCAN": 4.92, "PBEsol": 5.22, "RPBE": 4.09, "optB86b-vdW": 5.18}}, "binding energy of the lowest pair, eV": {"r²SCAN": 0.32, "PBEsol": 0.26, "RPBE": 0.28, "optB86b-vdW": 0.26}, "activation energy at a fixed concentration of vacancies, eV": {"r²SCAN": 2.7, "PBEsol": 2.69, "RPBE": 2.33, "optB86b-vdW": 2.66}, "r²SCAN binding energy of a pair 5.18 Å apart, partly with the quicker settings, eV": 0.03, "the path's highest hop that moves the guest": {"in which": "the guest moves 2.6 Å", "its top over the lowest pair, eV": {"r²SCAN": 2.08, "PBEsol": 1.97, "RPBE": 1.85, "optB86b-vdW": 1.96}}, "directions": "That barrier is for travel in all three dimensions.", "agreement": "r²SCAN, PBEsol, RPBE and optB86b-vdW put the migration barrier from 2.61 to 3.02 eV, a spread of 14% of r²SCAN's value."}, "rates": {"about": "Each is log₁₀ of a rate in s⁻¹, as ν exp(−E/kT) with that functional's energy. ν is 11 THz, the frequency in a sine-shaped well of the limiting hop's r²SCAN height, length and mass. That leaves out the entropy and the number of equivalent hops, which can add two or more decades, and an error of 0.1 eV is 0.75 decades at 400 °C.", "one pair's passages over the highest saddle": {"100 °C": {"r²SCAN": -27.8, "PBEsol": -26.8, "RPBE": -22.3, "optB86b-vdW": -26.4}, "400 °C": {"r²SCAN": -9.6, "PBEsol": -9.0, "RPBE": -6.5, "optB86b-vdW": -8.8}, "800 °C": {"r²SCAN": -1.2, "PBEsol": -0.8, "RPBE": 0.8, "optB86b-vdW": -0.7}}}, "the lowest form, in r²SCAN": {"form": "The guest is on a site of N, 0.19 Å from its centre. Empty site: N (2.8 Å from the guest).", "guest's nearest atoms' distances, Å": {"Ti": [2.4, 2.4, 2.46, 2.46, 2.5, 2.5], "N": [2.94, 2.94, 2.95, 2.95, 3.09, 3.09]}, "guest's Bader charge, e": -0.87, "guest's Bader volume, Å³": 21.2, "guest's moment, μB": 0.0, "relaxation volume, Å³": 25.2, "atoms around the guest (x y z from it, Å)": "Ti -0.02 2.38 -0.35; Ti -0.02 -0.35 2.38; Ti 2.44 -0.20 -0.20; Ti -2.44 -0.20 -0.20; Ti 0.00 -0.15 -2.50; Ti 0.00 -2.50 -0.15; N 2.12 2.02 -0.16; N 2.12 -0.16 2.02; N -2.14 2.02 -0.15; N -2.14 -0.15 2.02; N -0.01 2.03 -2.32; N -0.01 -2.32 2.03; N 2.14 -0.14 -2.28; N 2.14 -2.28 -0.14; N -2.15 -0.13 -2.28; N -2.15 -2.28 -0.13; N 0.00 -2.27 -2.27"}, "the highest saddle, in r²SCAN": {"on a hop in which": "an atom of N moves 3.04 Å", "guest's nearest atoms' distances, Å": {"Ti": [2.41, 2.42, 2.44, 2.54, 2.54, 2.62], "N": [2.65, 2.87, 3.03, 3.03, 3.04, 3.06]}, "guest's Bader charge, e": -0.84, "guest's Bader volume, Å³": 21.7, "guest's moment, μB": 0.0, "relaxation volume, Å³": 31.0, "atoms around the guest (x y z from it, Å)": "Ti -0.50 -0.48 2.30; Ti 2.35 -0.17 -0.57; Ti -0.19 2.36 -0.58; Ti -0.20 -2.50 -0.38; Ti -2.51 -0.17 -0.36; Ti -0.17 -0.16 -2.61; N 0.61 1.08 2.34; N 2.01 2.02 -0.37; N -0.20 -2.39 1.85; N 1.99 -2.26 -0.34; N -2.40 -0.18 1.86; N -2.28 2.01 -0.34; N 1.99 -0.13 -2.52; N -0.15 2.00 -2.52; N -2.31 -2.29 -0.33; N -0.16 -2.27 -2.45; N -2.30 -0.14 -2.45; Ti 2.06 2.09 1.72"}, "path": {"about": "Energies here are r²SCAN's with the quicker settings, over form A, which is the lowest with the final ones. These hops can be repeated without end, and each round advances the guest by 1.5 Å along [1 1 0] on average.", "forms": {"A": {"energy, eV": 0.0, "form": "The guest is on a site of N, 0.19 Å from its centre. Empty site: N (2.8 Å from the guest)."}}, "hops": [{"from": "A", "to": "A", "in which": "an atom of N moves 3.04 Å", "top, eV": 3.06}, {"from": "A", "to": "A", "in which": "the guest moves 2.6 Å", "top, eV": 2.07}]}, "run_times": ["r²SCAN relaxation of the perfect supercell, in our DFT code (128 atoms): 56 s on 16 vCPUs (AMD EPYC).", "r²SCAN single points at the full cutoff, on the fine mesh with a search for lower electronic states, and on the coarse mesh, in our DFT code, 2 runs (127 to 128 atoms): 344 to 346 s each on 32 vCPUs (AMD EPYC).", "single points in PBEsol, RPBE, optB86b-vdW, in our DFT code, 2 runs (127 to 128 atoms): 116 to 128 s each on 8 vCPUs (AMD EPYC).", "relaxations of a reference crystal or molecule in each functional, in our DFT code, 8 runs (2 to 6 atoms): 6 to 62 s each on 8 vCPUs (AMD EPYC).", "a search for forms and paths with the learned potential PET-OMat-S 1.0, which only proposes structures (127 atoms): 587 s on 8 vCPUs (AMD EPYC).", "a stretch of the search for the lowest path, which is many r²SCAN relaxations and elastic bands, in our DFT code (127 atoms): 52 s on one H100.", "r²SCAN single points at the full cutoff, on the fine mesh with a search for lower electronic states, and on the coarse mesh, in our DFT code, 5 runs (127 to 128 atoms): 36 to 50 s each on one H100.", "single points in PBEsol, RPBE, optB86b-vdW, in our DFT code, 2 runs (127 to 128 atoms): 20 to 31 s each on one H100.", "a search for single sites' forms with the learned potential PET-OMat-S 1.0, which only proposes structures, 2 runs (127 to 128 atoms): 54 to 340 s each on 4 vCPUs (AMD EPYC, Intel Xeon).", "r²SCAN relaxations of one site, in our DFT code, 2 runs (127 to 128 atoms): 56 to 122 s each on 8 vCPUs (AMD EPYC, AMD EPYC 9755)."]}